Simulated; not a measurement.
{"formula": "Rb2BaPb2S4", "space_group": "C2/m", "property": "effective masses", "method": {"name": "r²SCAN+rVV10 without spin–orbit coupling or phonons, as the bare bands' conductivity masses, averaged over each edge's carriers at 300 K", "program": "The DFT code and BoltzTraP2 26.3.1", "known_error": "Without spin–orbit coupling, masses in compounds of Tl, Pb, Bi, Po or At can be far off, and in our tests on two lead chalcogenides were about four times the measured ones or more."}, "notes": ["A carrier's mass is the harmonic mean over directions.", "The distance to the next band is the least at one k-point, among the states within 0.1 eV of the edge.", "Spin–orbit coupling on its heavy atoms can change the masses markedly.", "Coordinates of k are in the reciprocal axes of the conventional cell.", "The remaining notes are on the crystal's structure and ground state.", "With spin–orbit coupling a gap in r²SCAN+rVV10 is usually too narrow, so it needn't be nearer the real one than the gap without."], "caution": "The crystal's structure or ground state is in some doubt; see the notes after the results.", "structure": {"cell": {"a": 18.451, "b": 4.222, "c": 8.503, "beta": 118.49}, "sites": [["Rb", "4i", 0.1138, 0, 0.5411], ["Ba", "2a", 0, 0, 0], ["Pb", "4i", 0.3093, 0, 0.9513], ["S", "4i", 0.1893, 0, 0.2515], ["S", "4i", 0.4585, 0, 0.2215]], "relaxed_in": "r²SCAN+rVV10", "starting_structure": "a calculated one from the Alexandria database"}, "values": {"electron_mass_mₑ": 0.43, "electron_masses_by_direction_mₑ": {"along b": 0.2, "at 2° from the normal to the ab plane": 0.64, "at 2° from a": 2.8}, "electron_density_of_states_mass_mₑ": 0.69, "effective_density_of_conduction_states_at_300_K_per_cm3": 1.4e+19, "conduction_bottom_at": "Γ", "distance_to_the_next_conduction_band_eV": 0.84, "hole_mass_mₑ": 1.2, "hole_masses_by_direction_mₑ": {"along b": 0.71, "at 10° from a": 1.1, "at 10° from the normal to the ab plane": 5.6}, "hole_density_of_states_mass_mₑ": 2.8, "effective_density_of_valence_states_at_300_K_per_cm3": 1.2e+20, "valence_top_at": "near k = (0, 0.09, 0)", "distance_to_the_next_valence_band_eV": 0.56}, "ground_state": {"method": "r²SCAN+rVV10", "program": "dft", "energy_above_hull_meV_per_atom": 45, "magnetic_order": "none"}, "notes_on_the_results": {"notes": ["The remaining notes are on the crystal's structure and ground state.", "Spin–orbit coupling narrows the gap in r²SCAN+rVV10 little, if at all. In our tests on such compounds of Pb, Bi or Po, that gap was typically 20 to 30% narrower than HSE06's, which may itself be too wide."]}, "run_times": {"this_property": ["r²SCAN+rVV10 single point with band energies, 6 runs (9 atoms, 36 k-points): from 9 s (bands at 58 k-points) to 18 s (bands at 320 k-points) on 16 vCPUs (Intel Xeon), summing to 73 s.", "r²SCAN+rVV10 single point with band energies (9 atoms, 36 k-points, bands at 1 k-point): 7 s on 4 vCPUs (Intel Xeon).", "BoltzTraP2, band interpolation and Boltzmann transport (9 atoms, 2 bands, 611 irreducible k-points): 22 s on 4 vCPUs (Intel Xeon).", "Together these used 21 vCPU-minutes."]}}